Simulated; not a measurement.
{"material": "amorphous SiO₂/largely crystalline HfO₂ with an oxide layer of 75% Ca and 25% Sr", "family": "dipole layers between amorphous silica and largely crystalline hafnia", "design": {"dopant": "Sr", "codopant": "Ca", "share": 75}, "added_cations_1e14_per_cm2": {"Ca": 5.44, "Sr": 1.81}, "method": "Learned potentials made this structure. NEP89 quenched the two films, and PET-MAD relaxed them, and then, with every mass set to 25 u, melted the middle of the stack at 5000 K, held it at 3200 K for 4.5 ps, cooled it to 1400 K in 9 ps and then to 100 K, and relaxed it. r²SCAN at 500 eV (PAW, Γ point, dipole correction) then relaxed it for up to 12 steps, towards 0.12 eV/Å. Atoms tagged 0 stayed where the potentials put them, and those tagged 2 moved as one body. The undoped stacks' and crystalline oxides' values were calculated beforehand in the DFT code, with the same PAW files. A threshold shift is the vacuum step of a blank, which is the same stack with a layer of HfO₂, less this stack's.", "check_against_measurements": "This method missed its check: for six elements, differences between mean shifts were 0.32 V off, where 0.25 was allowed and predicting no change gives 0.44. That supports a large change's direction, and not its size. The other quantities are unchecked. No measured shift was compared for Ca. Measured with Sr alone, in other stacks: the most negative of five caps of unknown dose (Kirsch et al., Applied Physics Letters, 2008), whose shifts were 0.25 to 0.6 V in size (Sivasubramani et al., VLSI Symposium 2007).", "limits": "There is no silicon channel, gate metal or fixed charge, and the layer was put at the interface by hand. The potentials have no explicit long-range electrostatics. PET-MAD's energies favour large dipoles more than r²SCAN's do, so it probably exaggerates differences between layers. The slab's free faces can set its gap. The melt's height is fixed by an assumed volume for each oxide, which the added thickness mostly repeats.", "note": "This is one small glass. Its step scatters from glass to glass by 0.6 to 1.2 V, depending on the layer, so only the mean of many is a prediction. A state's shares are as the DFT code divides it among the atoms, and another division would give other shares.", "zero_of_the_shifts": "The blank only adds HfO₂ to HfO₂, which should shift nothing, yet its vacuum step lies 0.26 ± 0.05 V from that of the stack with no layer, for an unknown cause. So the zero of these shifts is unsure by about that much, and those from the blank were mostly more negative than the measured ones.", "threshold_shift_of_all_cells_V": {"mean": -0.994, "standard_error": 0.088, "cells": 128, "mean_from_the_stack_with_no_layer": -0.729}, "r2SCAN": {"vacuum_step_hafnia_less_silica_eV": -0.683, "slab_gap_eV": 4.094, "highest_filled_state_shares": {"O": 0.93, "Si": 0.0, "Hf": 0.03, "Ca": 0.04, "Sr": 0.0}, "lowest_empty_state_shares": {"O": 0.43, "Si": 0.0, "Hf": 0.57, "Ca": 0.0, "Sr": 0.0}, "threshold_shift_V": -0.902, "largest_force_left_eV_per_angstrom": 0.075, "dopants": {"Ca": {"effective_coordination_number": 4.63, "oxygen_bond_angstrom": 2.336, "share_of_its_oxygens_on_Si": 0.5, "share_of_its_oxygens_on_Hf": 0.55}, "Sr": {"effective_coordination_number": 5.56, "oxygen_bond_angstrom": 2.633, "share_of_its_oxygens_on_Si": 0.25, "share_of_its_oxygens_on_Hf": 0.83}}, "Si_O_Si_bridges": 43, "oxygens_on_one_Si": 10, "O_O_bonds": 0}, "structure_from_the_learned_potentials": {"cell_angstrom": [10.5, 10.5, 29.0], "elements": "O O Si O O O O Si O O O Si O O O Si O Si Si O O O O O O O Si O Si Si O O O Si O O Si O Si O Si O O O O Si O O Si O Si O O O O Si O O Si O O Si Si O O Si Si O Si Si O O O Hf O Hf O Hf Hf Hf Hf Hf O O O O O Hf O O O O O O O Hf O Hf O Hf O Hf O O Hf O Hf O Hf O O O Hf O O O O Hf O O O O O Hf O Hf Hf O O O Hf O Hf O O O O Hf O Hf O O O O Ca O Ca Ca Sr O O O O Ca O Sr O O Ca Ca", "tags": "0111011001111001111101001101100101010000011001100000110001111011000011011112221212222212111212112221222111221211112221221212112112111111222221211111111111111111", "positions_angstrom": [[8.967, 6.445, 8.422], [1.37, 10.218, 12.734], [1.547, 4.012, 12.021], [5.123, 6.805, 9.988], [9.405, 0.626, 8.308], [7.837, 3.365, 12.426], [9.255, 4.886, 10.578], [9.169, 3.607, 6.553], [5.308, 5.463, 5.594], [4.101, 0.532, 11.813], [6.219, 7.02, 12.421], [7.326, 6.751, 13.658], [3.475, 7.372, 13.348], [7.286, 8.563, 8.185], [1.901, 3.538, 7.834], [1.6, 9.681, 11.236], [8.327, 10.478, 10.638], [2.036, 4.359, 9.209], [9.602, 10.303, 9.68], [0.497, 0.076, 10.403], [4.008, 9.13, 7.674], [3.577, 4.812, 9.398], [6.119, 5.39, 8.026], [0.86, 5.498, 9.095], [2.82, 9.61, 10.042], [6.547, 1.57, 11.428], [3.455, 10.267, 8.67], [8.011, 8.064, 14.228], [1.987, 7.014, 12.754], [6.698, 5.622, 6.475], [3.082, 10.198, 5.512], [6.465, 9.77, 12.543], [2.336, 0.606, 7.846], [7.576, 0.311, 12.057], [7.866, 4.524, 6.128], [10.476, 3.842, 12.58], [9.377, 0.523, 6.681], [7.292, 7.122, 6.119], [1.704, 3.716, 6.232], [3.676, 7.601, 5.379], [1.979, 0.696, 6.251], [0.812, 7.016, 13.835], [6.334, 6.067, 14.747], [3.804, 6.419, 7.558], [4.608, 0.813, 9.192], [3.8, 3.324, 13.876], [4.906, 2.986, 10.74], [8.884, 2.026, 6.228], [8.414, 7.812, 9.096], [9.402, 3.874, 8.138], [4.685, 5.792, 8.75], [0.396, 0.261, 6.103], [1.632, 3.455, 10.5], [2.444, 2.995, 12.948], [2.661, 4.949, 5.669], [9.754, 5.168, 9.043], [0.123, 4.007, 5.87], [2.036, 5.527, 12.034], [6.211, 3.338, 11.77], [5.319, 3.444, 13.195], [7.682, 7.286, 10.432], [7.172, 8.71, 6.551], [8.991, 4.48, 12.125], [6.5, 4.827, 11.019], [8.358, 9.813, 6.182], [4.127, 9.036, 6.058], [3.829, 6.07, 5.976], [2.122, 2.226, 5.675], [6.415, 6.421, 10.931], [4.871, 1.369, 10.743], [5.762, 9.239, 5.885], [9.693, 8.72, 9.327], [5.3, 6.854, 18.992], [7.347, 0.362, 17.697], [0.929, 0.494, 15.604], [3.87, 9.439, 22.087], [0.368, 5.558, 23.566], [2.117, 1.603, 23.19], [4.281, 6.292, 15.221], [7.365, 4.195, 22.097], [5.772, 4.938, 18.465], [2.118, 6.855, 23.195], [9.108, 5.605, 21.615], [7.37, 8.003, 23.621], [9.106, 0.354, 21.603], [0.368, 8.001, 23.617], [3.514, 1.674, 19.84], [0.367, 4.192, 22.092], [5.39, 0.303, 18.475], [3.94, 2.275, 15.077], [6.566, 1.149, 16.066], [5.62, 8.325, 21.806], [7.562, 4.927, 17.558], [2.117, 5.604, 21.611], [10.081, 6.144, 18.115], [2.119, 9.321, 16.361], [7.365, 2.75, 23.619], [7.367, 9.441, 22.087], [9.114, 3.079, 21.803], [0.334, 1.982, 16.896], [9.117, 8.325, 21.803], [0.366, 9.44, 22.088], [7.362, 0.308, 23.561], [3.86, 4.35, 19.845], [5.756, 8.749, 19.13], [9.406, 2.802, 18.314], [9.113, 1.604, 23.189], [5.616, 3.078, 21.805], [2.23, 10.445, 19.443], [5.619, 5.607, 21.613], [4.738, 5.272, 16.826], [1.846, 8.792, 18.28], [9.522, 1.085, 19.694], [5.38, 2.854, 18.021], [3.869, 0.305, 23.56], [2.119, 3.075, 21.8], [0.368, 2.748, 23.612], [9.069, 4.659, 18.97], [5.615, 0.355, 21.601], [3.868, 8.0, 23.617], [7.425, 9.246, 19.959], [2.118, 8.325, 21.803], [1.728, 3.376, 17.421], [5.619, 6.854, 23.199], [2.676, 0.599, 17.532], [4.43, 1.168, 16.63], [5.615, 1.601, 23.19], [9.388, 0.251, 17.838], [4.204, 9.912, 15.757], [0.359, 0.308, 23.56], [5.505, 1.975, 19.784], [7.219, 4.204, 19.979], [2.168, 3.265, 19.336], [7.485, 1.398, 19.509], [0.939, 1.602, 19.298], [8.674, 0.544, 13.213], [7.364, 5.558, 23.577], [9.116, 6.855, 23.199], [3.864, 2.747, 23.619], [3.868, 4.192, 22.094], [2.115, 0.352, 21.607], [0.254, 9.805, 20.013], [3.867, 5.557, 23.569], [0.497, 4.215, 19.994], [4.521, 8.84, 11.873], [2.866, 7.355, 16.148], [10.114, 8.959, 14.045], [6.451, 9.659, 14.8], [7.444, 3.634, 15.45], [8.512, 5.717, 13.096], [9.844, 2.829, 15.489], [3.867, 9.22, 19.988], [6.869, 9.002, 17.34], [0.773, 6.25, 15.996], [1.646, 8.038, 11.494], [2.835, 6.844, 19.525], [0.301, 8.432, 16.14], [3.374, 4.773, 14.449], [9.902, 8.396, 18.241], [0.254, 1.574, 13.65]]}, "structure_after_r2SCAN": {"cell_angstrom": [10.5, 10.5, 29.0], "elements": "O O Si O O O O Si O O O Si O O O Si O Si Si O O O O O O O Si O Si Si O O O Si O O Si O Si O Si O O O O Si O O Si O Si O O O O Si O O Si O O Si Si O O Si Si O Si Si O O O Hf O Hf O Hf Hf Hf Hf Hf O O O O O Hf O O O O O O O Hf O Hf O Hf O Hf O O Hf O Hf O Hf O O O Hf O O O O Hf O O O O O Hf O Hf Hf O O O Hf O Hf O O O O Hf O Hf O O O O Ca O Ca Ca Sr O O O O Ca O Sr O O Ca Ca", "tags": "0111011001111001111101001101100101010000011001100000110001111011000011011112221212222212111212112221222111221211112221221212112112111111222221211111111111111111", "positions_angstrom": [[8.967, 6.445, 8.422], [1.455, 10.2, 12.679], [1.591, 4.034, 11.958], [5.13, 6.824, 9.969], [9.405, 0.626, 8.308], [7.885, 3.378, 12.359], [9.264, 4.91, 10.562], [9.169, 3.607, 6.553], [5.308, 5.463, 5.594], [4.128, 0.603, 11.803], [6.253, 7.02, 12.406], [7.425, 6.804, 13.592], [3.489, 7.426, 13.177], [7.286, 8.563, 8.185], [1.901, 3.538, 7.834], [1.614, 9.655, 11.178], [8.367, 10.495, 10.612], [2.037, 4.363, 9.201], [9.63, 10.293, 9.658], [0.532, 0.078, 10.359], [4.008, 9.13, 7.674], [3.577, 4.815, 9.392], [6.119, 5.39, 8.026], [0.86, 5.498, 9.095], [2.857, 9.594, 10.04], [6.583, 1.601, 11.389], [3.455, 10.267, 8.67], [8.166, 8.114, 14.07], [2.011, 7.007, 12.622], [6.698, 5.622, 6.475], [3.082, 10.198, 5.512], [6.526, 9.793, 12.478], [2.336, 0.606, 7.846], [7.622, 0.353, 12.016], [7.866, 4.524, 6.128], [10.531, 3.864, 12.519], [9.377, 0.523, 6.681], [7.292, 7.122, 6.119], [1.704, 3.716, 6.232], [3.676, 7.601, 5.379], [1.979, 0.696, 6.251], [0.867, 6.945, 13.731], [6.465, 6.19, 14.734], [3.804, 6.419, 7.558], [4.608, 0.813, 9.192], [3.87, 3.46, 13.796], [4.962, 3.017, 10.662], [8.884, 2.026, 6.228], [8.414, 7.812, 9.096], [9.402, 3.874, 8.138], [4.685, 5.792, 8.75], [0.396, 0.261, 6.103], [1.642, 3.415, 10.46], [2.513, 3.069, 12.903], [2.661, 4.949, 5.669], [9.754, 5.168, 9.043], [0.123, 4.007, 5.87], [2.093, 5.539, 11.877], [6.26, 3.38, 11.697], [5.369, 3.582, 13.096], [7.691, 7.324, 10.44], [7.172, 8.71, 6.551], [9.045, 4.486, 12.096], [6.554, 4.854, 10.937], [8.358, 9.813, 6.182], [4.127, 9.036, 6.058], [3.829, 6.07, 5.976], [2.122, 2.226, 5.675], [6.424, 6.441, 10.907], [4.906, 1.406, 10.719], [5.762, 9.239, 5.885], [9.703, 8.714, 9.306], [5.618, 7.13, 18.734], [7.67, 0.608, 17.484], [1.184, 0.697, 15.441], [4.212, 9.731, 21.834], [0.71, 5.85, 23.314], [2.459, 1.894, 22.937], [4.418, 6.412, 15.082], [7.707, 4.487, 21.844], [6.068, 5.204, 18.233], [2.46, 7.146, 22.942], [9.45, 5.897, 21.362], [7.712, 8.294, 23.368], [9.447, 0.646, 21.35], [0.709, 8.292, 23.364], [3.847, 1.934, 19.552], [0.709, 4.484, 21.839], [5.725, 0.541, 18.274], [4.068, 2.428, 14.989], [6.845, 1.333, 15.849], [5.962, 8.616, 21.553], [7.848, 5.186, 17.319], [2.458, 5.896, 21.358], [10.359, 6.41, 17.923], [2.37, 9.543, 16.142], [7.707, 3.042, 23.366], [7.709, 9.733, 21.834], [9.456, 3.37, 21.55], [0.648, 2.22, 16.694], [9.458, 8.616, 21.55], [0.708, 9.732, 21.835], [7.704, 0.6, 23.308], [4.23, 4.591, 19.607], [6.091, 9.011, 18.928], [9.718, 3.08, 18.104], [9.455, 1.896, 22.936], [5.958, 3.37, 21.552], [2.542, 10.703, 19.208], [5.961, 5.898, 21.36], [4.808, 5.476, 16.736], [2.117, 9.042, 18.066], [9.843, 1.374, 19.464], [5.745, 3.091, 17.763], [4.211, 0.597, 23.307], [2.461, 3.367, 21.547], [0.71, 3.04, 23.359], [9.361, 4.922, 18.753], [5.956, 0.647, 21.348], [4.21, 8.291, 23.364], [7.789, 9.532, 19.701], [2.46, 8.617, 21.55], [2.006, 3.678, 17.184], [5.961, 7.146, 22.946], [2.953, 0.836, 17.304], [4.725, 1.339, 16.463], [5.957, 1.892, 22.937], [9.707, 0.53, 17.609], [4.48, 10.078, 15.584], [0.701, 0.599, 23.307], [5.837, 2.267, 19.556], [7.521, 4.468, 19.739], [2.492, 3.532, 19.081], [7.81, 1.678, 19.27], [1.264, 1.884, 19.028], [8.722, 0.59, 13.169], [7.706, 5.85, 23.324], [9.458, 7.147, 22.946], [4.206, 3.039, 23.366], [4.21, 4.483, 21.841], [2.456, 0.644, 21.354], [0.57, 10.098, 19.776], [4.209, 5.849, 23.316], [0.833, 4.495, 19.744], [4.58, 8.931, 11.864], [3.09, 7.558, 15.995], [10.258, 8.931, 13.89], [6.703, 9.748, 14.739], [7.687, 3.749, 15.297], [8.562, 5.704, 13.077], [10.076, 2.985, 15.305], [4.192, 9.486, 19.737], [7.191, 9.241, 17.117], [1.034, 6.373, 15.903], [1.528, 8.022, 11.397], [3.149, 7.086, 19.189], [0.572, 8.612, 15.935], [3.437, 4.908, 14.356], [10.19, 8.661, 18.032], [0.352, 1.591, 13.527]]}, "run_times": ["melt and quench of 2 cells with the learned potential PET-MAD, 64 runs (160 atoms): 1,913 to 5,039 s each on 4 vCPUs (AMD EPYC, Intel Xeon).", "r²SCAN relaxation, 128 runs (160 atoms): 140 to 830 s each on 16 vCPUs (AMD EPYC, Intel Xeon).", "HSE06 single point, 4 runs (160 atoms): 437 to 638 s each on 16 vCPUs (AMD EPYC)."]}